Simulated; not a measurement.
{"title": "The residual resistivity of Cu (fcc) with O between the sites, 12.0 for each 100 of all its sites", "composition, at.%": {"Cu": 89.3, "O": 10.7}, "the perfect crystal": "Cu (fcc), Fm-3m (225)", "series": ["The residual resistivity of Cu (fcc) with O between the sites", "The residual resistivity of Cu (fcc) with defects, about 12 for each 100 of all the crystal's sites", "The residual resistivity of conductors with O between the sites, about 12 for each 100 of all the crystal's sites"], "method": "The Kubo–Greenwood formula, summed by our own script on the levels and velocities of plane-wave PAW DFT in VASP 6.6.1, in r²SCAN, PBEsol and LDA, all on structures that PBEsol relaxed at 520 eV on 2×2×2 k-points. Each method has one self-consistent run on each cell, on 8 other inequivalent k-points, at 400 eV, with a Gaussian smearing of 0.1 eV and the PBE PAW datasets O and Cu. The runs have no spin, and no moments were tried. A periodic cell conducts perfectly by itself, so each one's conductivity, as a mean over directions, was summed with an added scattering rate η of 0.1 to 0.5 eV (a Lorentzian's half width), and fitted to 1/(ρ + aη) + cη. The result is the cells' mean ρ, and the extrapolation is our own. The atoms are at rest, so it leaves out phonons, as well as grain boundaries, surfaces, spin–orbit coupling and localisation beyond the cell.", "structures found by": "Three supercells of different shapes each had 208 Cu sites. In each, 25 O atoms were put at random, but at least 2.45 Å apart, on images of one place. That place is the lowest that the learned potential PET-MAD found for a lone one, by relaxing it from 3 holes and points between neighbours. Each cell was shaken and relaxed on PET-MAD, and PBEsol then relaxed its atoms and its cell. The disorder is frozen in, and wasn't annealed. We didn't calculate whether the crystal would hold so much, or would hold it in this form, so a real film may instead have other defects, clusters or a second phase.", "our tests": "We compared about 680 of our results with about 3 defects for each 100 sites, in PBEsol, with the dilute limit by another method and program, which they needn't match exactly. In hosts with ample carriers, about 530 defects with no spin gave a median of 0.99 times that limit, with four fifths between 0.78 and 1.22 times, and all between 0.3 and 2.5. Another 70 weak scatterers, whose limit is under 5 µΩ·cm, gave 0.8 to 2.3 times, and 34 that were run with spin 0.2 to 1.9. In semimetals and other hosts with few carriers, 46 gave 0.1 to 3.3 times. That leaves out the cases that we call unresolved and ten whose guests lay in another place, and no larger amount was compared. The functionals share these errors, so their spread is no bound on them.", "lab check": "This method narrowly passed its lab check on crystals. r²SCAN (or PBEsol, for three with moments) was off by a factor of 1.32 on average, where our limit for passing is 1.35, against the measured residual resistivities of 21 crystals with 2 to 26% of vacancies or solutes. It gave 0.6 to 1.3 times the measured value, but 3.5 times for one nitride whose perfect crystal is unstable. It put in the right order all ten pairs that differ only in amount, and whose measured values differ by over 20%. None had interstitials or exchanged atoms, and none was of NiAl, TiN, Ru, Mo, Rh or Ir.", "results": {"r²SCAN": {"the residual resistivity, in µΩ·cm": 96.7, "the same from each cell alone, µΩ·cm": [95.8, 102, 92.5], "the same from η of 0.2 to 0.6 eV, µΩ·cm": 98.3, "the same for the perfect crystal, which should give zero, µΩ·cm": 0.0, "states at the Fermi level, per eV and atom": 0.27, "the perfect crystal's states there": 0.29}, "PBEsol": {"the residual resistivity, in µΩ·cm": 93.8, "the same from each cell alone, µΩ·cm": [92.1, 99.1, 90.3], "the same from η of 0.2 to 0.6 eV, µΩ·cm": 95.3, "the same for the perfect crystal, which should give zero, µΩ·cm": 0.0, "states at the Fermi level, per eV and atom": 0.29, "the perfect crystal's states there": 0.31}, "LDA": {"the residual resistivity, in µΩ·cm": 94.0, "the same from each cell alone, µΩ·cm": [92.9, 99.0, 90.2], "the same from η of 0.2 to 0.6 eV, µΩ·cm": 95.6, "the same for the perfect crystal, which should give zero, µΩ·cm": 0.0, "states at the Fermi level, per eV and atom": 0.29, "the perfect crystal's states there": 0.31}}, "the methods' range, as % of their mean": 3, "the resistivity over the number of defects for each 100 of all the sites, µΩ·cm": {"r²SCAN": 8.0, "PBEsol": 7.8, "LDA": 7.8}, "each element's rough share of the states at the Fermi level within the atoms' spheres, in r²SCAN, %": {"Cu": 91, "O": 9}, "the relaxed cells, in PBEsol": {"density, g/cm³": 8.63, "the perfect crystal's density, g/cm³": 9.32, "swelling over the perfect crystal with as many sites, % by volume (unsure by 0.5 points or more)": 11.4, "a guest's mean number of host atoms within 1.25 times its distance from the second nearest": {"Cu": 5.9}, "the largest principal strain of any cell against the perfect crystal, at equal volumes, % (unsure by up to 2 points)": 1.4, "rms move of the atoms from their sites, Å": 0.21, "shortest and typical distance from an atom of the first element to the nearest of the second, Å": {"O–O": [2.54, 2.7], "O–Cu": [1.85, 1.89], "Cu–Cu": [2.32, 2.45]}}, "the first cell": {"vectors, Å": [[3.704, -9.195, 9.261], [3.669, -7.368, -11.112], [12.942, 5.535, 0.027]], "atoms, Å": [["O", 12.93, -7.36, -0.01], ["O", 14.7, 0.07, -5.43], ["O", 12.86, 3.79, 0.09], ["O", 14.67, -5.44, 3.72], ["O", 12.91, -10.98, -3.77], ["O", 7.43, -5.66, -3.66], ["O", 7.41, -5.6, 0.09], ["O", 9.3, -11.01, 3.73], ["O", 3.64, -5.52, -7.32], ["O", 16.46, -9.17, 1.79], ["O", 14.83, -3.58, 5.64], ["O", 5.55, -10.96, 3.69], ["O", 9.22, 1.89, -1.88], ["O", 12.89, 0.01, 0.14], ["O", 12.87, -1.84, -5.51], ["O", 11.03, -1.87, -3.64], ["O", 11.09, -7.47, -5.5], ["O", 5.59, -9.08, -5.63], ["O", 16.69, -3.63, 3.74], ["O", 14.77, -3.69, -5.54], ["O", 5.56, -9.2, -1.86], ["O", 14.83, -7.32, 5.56], ["O", 9.15, -0.01, -3.72], ["O", 7.39, -5.62, -7.44], ["O", 18.54, -9.26, -0.06], ["Cu", 16.6, -3.78, -9.07], ["Cu", 16.62, -5.58, -7.38], ["Cu", 16.6, -7.35, -5.55], ["Cu", 14.88, -10.92, -3.72], ["Cu", 16.59, -9.12, -3.7], ["Cu", 18.49, -7.32, -3.74], ["Cu", 14.72, -12.9, -1.82], ["Cu", 16.51, -11.02, -1.85], ["Cu", 18.46, -9.06, -2.02], ["Cu", 11.02, -5.56, -9.29], ["Cu", 12.79, -3.75, -9.29], ["Cu", 14.64, -2.03, -9.3], ["Cu", 5.56, -1.94, 3.64], ["Cu", 11.03, -7.42, -7.56], ["Cu", 12.84, -5.57, -7.45], ["Cu", 14.67, -3.77, -7.57], ["Cu", 9.27, -11.16, -5.59], ["Cu", 11.0, -9.42, -5.62], ["Cu", 13.05, -7.34, -5.61], ["Cu", 14.77, -5.68, -5.57], ["Cu", 16.65, -3.77, -5.57], ["Cu", 9.28, -12.88, -3.73], ["Cu", 10.94, -11.09, -3.7], ["Cu", 12.91, -9.01, -3.7], ["Cu", 14.78, -7.34, -3.72], ["Cu", 16.61, -5.58, -3.7], ["Cu", 9.34, -14.67, -1.94], ["Cu", 11.11, -12.88, -1.89], ["Cu", 12.92, -11.08, -1.76], ["Cu", 14.72, -9.15, -1.92], ["Cu", 16.61, -7.3, -1.91], ["Cu", 14.7, -11.07, -0.05], ["Cu", 16.41, -9.18, -0.24], ["Cu", 18.5, -7.23, -0.1], ["Cu", 5.6, -7.39, -9.33], ["Cu", 7.4, -5.5, -9.46], ["Cu", 9.21, -3.71, -9.31], ["Cu", 5.58, -9.31, -7.63], ["Cu", 7.42, -7.62, -7.46], ["Cu", 9.38, -5.56, -7.47], ["Cu", 10.98, -3.74, -7.5], ["Cu", 12.75, -2.03, -7.56], ["Cu", 14.68, -0.04, -7.39], ["Cu", 5.57, -11.24, -5.61], ["Cu", 7.61, -9.38, -5.57], ["Cu", 9.12, -7.46, -5.64], ["Cu", 11.01, -5.48, -5.57], ["Cu", 12.71, -3.85, -5.65], ["Cu", 15.02, -1.81, -5.34], ["Cu", 7.46, -11.12, -3.75], ["Cu", 9.29, -9.3, -3.7], ["Cu", 11.03, -7.35, -3.51], ["Cu", 12.93, -5.53, -3.7], ["Cu", 14.8, -3.72, -3.5], ["Cu", 7.45, -12.84, -1.93], ["Cu", 9.27, -11.09, -1.89], ["Cu", 11.06, -9.23, -1.86], ["Cu", 12.94, -7.29, -1.98], ["Cu", 14.77, -5.5, -1.86], ["Cu", 16.5, -3.7, -1.77], ["Cu", 7.63, -14.67, -0.23], ["Cu", 9.29, -12.84, -0.12], ["Cu", 11.08, -11.06, -0.08], ["Cu", 12.85, -9.34, -0.08], ["Cu", 14.89, -7.24, -0.13], ["Cu", 16.65, -5.46, -0.03], ["Cu", 12.86, -11.08, 1.75], ["Cu", 14.48, -9.2, 1.81], ["Cu", 16.57, -7.2, 1.68], ["Cu", 3.73, -7.51, -7.54], ["Cu", 5.52, -5.54, -7.44], ["Cu", 7.38, -3.58, -7.54], ["Cu", 5.5, -7.15, -5.37], ["Cu", 7.46, -5.5, -5.54], ["Cu", 9.26, -3.74, -5.6], ["Cu", 10.84, -1.87, -5.74], ["Cu", 12.63, 0.25, -5.4], ["Cu", 5.58, -9.3, -3.74], ["Cu", 7.54, -7.63, -3.7], ["Cu", 9.41, -5.47, -3.61], ["Cu", 11.14, -3.84, -3.63], ["Cu", 13.1, -1.87, -3.47], ["Cu", 14.91, 0.03, -3.38], ["Cu", 5.58, -11.2, -1.95], ["Cu", 7.6, -9.29, -1.87], ["Cu", 9.28, -7.41, -1.82], ["Cu", 11.1, -5.49, -1.78], ["Cu", 12.95, -3.72, -1.79], ["Cu", 14.83, -1.87, -1.72], ["Cu", 7.43, -11.02, -0.07], ["Cu", 9.28, -9.25, -0.03], ["Cu", 10.92, -7.38, 0.0], ["Cu", 12.89, -5.33, 0.06], ["Cu", 14.79, -3.66, 0.05], ["Cu", 7.48, -12.73, 1.69], ["Cu", 9.27, -11.04, 1.66], ["Cu", 11.02, -9.23, 1.79], ["Cu", 12.68, -7.33, 1.95], ["Cu", 14.75, -5.46, 1.71], ["Cu", 16.64, -3.62, 1.76], ["Cu", 12.74, -9.22, 3.57], ["Cu", 14.5, -7.42, 3.51], ["Cu", 16.57, -5.78, 3.67], ["Cu", 3.82, -5.46, -5.24], ["Cu", 5.55, -3.81, -5.46], ["Cu", 7.55, -2.01, -5.62], ["Cu", 3.72, -7.36, -3.5], ["Cu", 5.4, -5.45, -3.49], ["Cu", 7.26, -3.59, -3.57], ["Cu", 9.02, -2.05, -3.65], ["Cu", 11.23, 0.0, -3.42], ["Cu", 13.14, 1.89, -3.44], ["Cu", 5.5, -7.22, -1.73], ["Cu", 7.4, -5.51, -1.78], ["Cu", 9.22, -3.66, -1.74], ["Cu", 11.06, -1.92, -1.64], ["Cu", 13.09, -0.02, -1.82], ["Cu", 5.57, -9.15, 0.15], ["Cu", 7.48, -7.58, -0.02], ["Cu", 9.4, -5.47, 0.02], ["Cu", 11.06, -3.65, 0.08], ["Cu", 12.95, -2.0, 0.01], ["Cu", 14.96, 0.03, 0.07], ["Cu", 5.58, -11.07, 1.64], ["Cu", 7.44, -9.17, 1.84], ["Cu", 9.25, -7.35, 1.83], ["Cu", 11.01, -5.44, 1.86], ["Cu", 12.86, -3.59, 1.85], ["Cu", 14.77, -1.74, 1.82], ["Cu", 7.43, -10.98, 3.71], ["Cu", 9.23, -9.01, 3.7], ["Cu", 10.94, -7.28, 3.66], ["Cu", 12.69, -5.42, 3.63], ["Cu", 14.63, -3.41, 3.52], ["Cu", 12.61, -7.17, 5.37], ["Cu", 14.89, -5.45, 5.9], ["Cu", 3.96, -9.07, 5.75], ["Cu", 1.94, -3.62, -5.39], ["Cu", 3.76, -3.62, -3.5], ["Cu", 5.49, -1.82, -3.46], ["Cu", 7.19, -0.01, -3.65], ["Cu", 3.71, -5.5, -1.7], ["Cu", 5.52, -3.65, -1.7], ["Cu", 7.31, -1.87, -1.73], ["Cu", 9.11, -0.18, -1.65], ["Cu", 11.21, 1.83, -1.59], ["Cu", 13.16, 3.78, -1.86], ["Cu", 3.69, -7.37, 0.06], ["Cu", 5.39, -5.5, 0.09], ["Cu", 7.37, -3.56, 0.1], ["Cu", 9.19, -1.88, 0.11], ["Cu", 10.89, -0.07, 0.09], ["Cu", 13.01, 1.9, 0.08], ["Cu", 5.6, -7.32, 1.86], ["Cu", 7.43, -5.5, 2.05], ["Cu", 9.23, -3.64, 1.9], ["Cu", 11.04, -1.82, 1.89], ["Cu", 12.92, 0.02, 2.09], ["Cu", 5.76, -8.9, 3.78], ["Cu", 7.5, -7.27, 3.75], ["Cu", 9.26, -5.47, 3.7], ["Cu", 11.06, -3.58, 3.67], ["Cu", 12.87, -1.77, 3.72], ["Cu", 14.81, 0.0, 3.71], ["Cu", 5.73, -10.97, 5.77], ["Cu", 7.49, -9.1, 5.63], ["Cu", 9.27, -7.3, 5.58], ["Cu", 11.0, -5.38, 5.53], ["Cu", 12.8, -3.58, 5.53], ["Cu", 14.78, -1.62, 5.58], ["Cu", 10.94, -7.37, 7.48], ["Cu", 12.81, -5.34, 7.44], ["Cu", 14.74, -3.6, 7.64], ["Cu", 1.98, -3.64, -1.74], ["Cu", 3.76, -1.8, -1.72], ["Cu", 5.52, 0.02, -1.78], ["Cu", 3.73, -3.67, 0.08], ["Cu", 5.54, -1.84, 0.07], ["Cu", 7.32, -0.04, 0.07], ["Cu", 9.15, 1.78, 0.14], ["Cu", 10.83, 3.68, 0.03], ["Cu", 3.72, -5.52, 1.9], ["Cu", 5.56, -3.71, 1.89], ["Cu", 7.37, -1.86, 1.88], ["Cu", 9.18, -0.02, 1.88], ["Cu", 10.99, 1.8, 1.87], ["Cu", 3.74, -7.2, 3.71], ["Cu", 5.58, -5.54, 3.71], ["Cu", 7.4, -3.7, 3.68], ["Cu", 9.22, -1.81, 3.66], ["Cu", 11.05, 0.01, 3.69], ["Cu", 5.67, -7.24, 5.62], ["Cu", 7.47, -5.49, 5.54], ["Cu", 9.25, -3.61, 5.36], ["Cu", 11.09, -1.77, 5.53], ["Cu", 5.73, -9.11, 7.44], ["Cu", 7.47, -7.3, 7.41], ["Cu", 9.26, -5.61, 7.42], ["Cu", 2.03, -1.83, 0.06], ["Cu", 3.76, 0.01, 0.02], ["Cu", 5.55, 1.83, 0.01], ["Cu", 1.92, -3.75, 1.87], ["Cu", 3.76, -1.89, 1.83], ["Cu", 5.53, -0.03, 1.83], ["Cu", 3.74, -3.75, 3.69], ["Cu", 3.77, -5.51, 5.55], ["Cu", 3.77, -7.24, 7.39], ["Cu", 3.84, -8.98, 9.12]]}, "run_times": ["relaxations with the learned potential PET-MAD, and not DFT, 5 runs (59 to 233 atoms): 28 to 202 s each on 4 vCPUs (AMD EPYC).", "PBEsol relaxation, in VASP, 7 runs (208 to 233 atoms): 1,640 to 16,456 s each on 32 vCPUs (AMD EPYC, Intel Xeon).", "r²SCAN single point with optical matrix elements, in VASP, 6 runs (208 to 233 atoms): 2,361 to 6,775 s each on 32 vCPUs (AMD EPYC, Intel Xeon).", "PBEsol single point with optical matrix elements, in VASP, 6 runs (208 to 233 atoms): 2,373 to 3,976 s each on 32 vCPUs (AMD EPYC, Intel Xeon).", "LDA single point with optical matrix elements, in VASP, 6 runs (208 to 233 atoms): 1,741 to 5,185 s each on 32 vCPUs (AMD EPYC, Intel Xeon)."]}